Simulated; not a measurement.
{"formula": "Cs4CeNp3Se8", "space_group": "R-3m", "property": "Mössbauer parameters", "of": {"nucleus": "237Np"}, "method": {"name": "r²SCAN+rVV10", "program": "dft", "known_error": "In our tests its isomer shifts missed 6 measured ones by 6 mm/s on average, of a range of 92."}, "notes": ["The parameters are for atoms at rest. They are calculated with harder PAW data than usual. Velocities are for the γ ray of 59.54 keV. The coupling is eQVzz, for the ground level's tabulated quadrupole moment Q of +3886 mb (Stone, IAEA, INDC(NDS)-0833, 2021).", "The isomer shift is against NpAl₂, from the density at the nucleus by a straight line that is fitted to the measured shifts of 6 sites. So few sites, of which only one is in a metal, make the known error itself unsure. The one of Np(VI) was missed by 16 mm/s when it was left out of the fit. We haven't compared this nucleus's calculated couplings with measured ones.", "Spin–orbit coupling is left out, which can move the gradients at and beside Ce and Np. In our tests it moved some heavy elements' by next to nothing, and Bi's in Bi₂Se₃ by over half.", "The gradients are those of the magnetic state, whose order, uneven filling of the orbitals or slight distortion can give a site a gradient or an asymmetry that the structure's symmetry forbids.", "The remaining notes are on the crystal's structure and ground state.", "r²SCAN leaves the 4f electron of trivalent Ce at the Fermi level, which can make an insulator a metal. A partly filled 4f shell has several states in r²SCAN, and a calculation can end in one that is up to 0.1 eV per atom above the lowest.", "A partly filled 5f shell has several states in r²SCAN, and a calculation can end in one that is up to 0.1 eV per atom above the lowest, with another gap and another ranking of the magnetic orders.", "The ground state's moments on neptunium are the spins alone, without the orbital moments that spin–orbit coupling brings. The real moments on neptunium, and their order, may be quite different, or they may vanish.", "r²SCAN puts the filled 5f levels of neptunium too high and the empty ones too low, so the real gap may be much wider than r²SCAN's.", "r²SCAN+rVV10 can choose the wrong magnetic order, or give one to a crystal that really has none."], "values": {"sites": {"Np": {"isomer_shift_mm_per_s": 25, "quadrupole_coupling_mm_per_s": null}}}, "structure": {"cell": {"a": 8.725, "c": 24.926}, "sites": [["Cs", "3a", 0, 0, 0], ["Cs", "9e", 0.5, 0, 0], ["Ce", "3b", 0, 0, 0.5], ["Np", "9d", 0.5, 0, 0.5], ["Se", "6c", 0, 0, 0.2298], ["Se", "18h", 0.1654, 0.8346, 0.1032]], "relaxed_in": "r²SCAN+rVV10", "starting_structure": "a calculated one from the Alexandria database"}, "ground_state": {"method": "r²SCAN+rVV10", "program": "dft", "energy_above_hull_meV_per_atom": 0, "magnetic_order": "antiferromagnetic", "kind_of_order_is_decided_in_this_method": false}, "notes_on_the_results": {"notes": ["At Np the calculation gives a quadrupole coupling eQVzz of +20.44 mm/s, from Vzz = +10.4 along c and η = 0.38, with Vzz in 10²¹ V/m².", "No quadrupole coupling is given as a value, since the f shell may be partly filled, and this calculation can't be relied on for which of its orbitals are filled.", "No hyperfine field is given, since at Np it usually comes mostly from the 5f electrons' orbital moment, which needs spin–orbit coupling."]}, "run_times": {"this_property": ["r²SCAN+rVV10 single point with electric field gradients (32 atoms, 49 k-points, spin-polarised, 800 eV cutoff): 23 min on 32 vCPUs (Intel Xeon)."]}}